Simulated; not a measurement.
{"formula": "C12H16O3", "space_group": "P2_1", "property": "relaxed structure and formation energy", "method": {"name": "r²SCAN+rVV10", "program": "dft", "known_error": "On molecular and organic crystals with hydrogen in our tests, none with a Hubbard U, it put 14 formation energies 0.1 eV per atom below their measured enthalpies, and made volumes 5% too small, on average. Its competing phases and elements may have used any of our builds. Put on one zero, their energies agreed within 0.13 meV per atom in nine of ten, but about one magnetic run in fifty ended in another state."}, "notes": ["The hull is built from a list of measured and predicted phases of these elements, in the same method. Most of those were relaxed by a learned potential and then loosely by DFT, which in a few left the potential's cell as it was.", "The formation energy leaves out zero-point energy, which matters with so much hydrogen.", "The cohesive energy is relative to free atoms, and not to free molecules.", "An organic compound can lie far above the hull and still keep, since its bonds change only over high barriers.", "The groups are judged by their atoms' distances, and leave out bonds to metals.", "A label such as C1 counts that element's sites, in the structure's order.", "The formation energy is relative to graphite, H₂ molecules and O₂ molecules.", "Our list of phases has no other structure of this formula, so none was compared.", "In a crystal of molecules, the gap in r²SCAN+rVV10 was typically 35 to 45% narrower than by G₀W₀ in our tests."], "structure": {"cell": {"a": 9.943, "b": 4.896, "c": 10.713, "beta": 102.62}, "sites": [["C", "2a", 0.0487, 0, 0.1971], ["C", "2a", 0.1086, 0.8553, 0.1117], ["C", "2a", 0.1178, 0.2208, 0.2637], ["C", "2a", 0.2057, 0.7299, 0.5133], ["C", "2a", 0.2387, 0.9264, 0.093], ["C", "2a", 0.2482, 0.2902, 0.2467], ["C", "2a", 0.2516, 0.9219, 0.8639], ["C", "2a", 0.2666, 0.9111, 0.6267], ["C", "2a", 0.277, 0.7596, 0.7521], ["C", "2a", 0.2966, 0.7783, 0.9926], ["C", "2a", 0.309, 0.1428, 0.1628], ["C", "2a", 0.4129, 0.9991, 0.6201], ["H", "2a", 0.0135, 0.8462, 0.4948], ["H", "2a", 0.0517, 0.4403, 0.7879], ["H", "2a", 0.0541, 0.6846, 0.0588], ["H", "2a", 0.0709, 0.3377, 0.3288], ["H", "2a", 0.1403, 0.9629, 0.8438], ["H", "2a", 0.2032, 0.0941, 0.6266], ["H", "2a", 0.2194, 0.8271, 0.4248], ["H", "2a", 0.2596, 0.5339, 0.5238], ["H", "2a", 0.2566, 0.5694, 0.984], ["H", "2a", 0.3019, 0.4631, 0.2977], ["H", "2a", 0.3001, 0.123, 0.8649], ["H", "2a", 0.4113, 0.1977, 0.151], ["H", "2a", 0.4098, 0.1197, 0.5337], ["H", "2a", 0.4606, 0.1228, 0.7028], ["H", "2a", 0.4762, 0.8182, 0.6166], ["H", "2a", 0.4854, 0.9286, 0.0163], ["O", "2a", 0.0636, 0.672, 0.5057], ["O", "2a", 0.307, 0.5184, 0.761], ["O", "2a", 0.4431, 0.7512, 0.0263]], "relaxed_in": "r²SCAN+rVV10", "before_relaxation": {"source": "a measured one from the Crystallography Open Database", "space_group": "P2_1", "cell": {"a": 10.187, "b": 5.016, "c": 10.892, "beta": 102.48}, "sites": [["C", "2a", 0.0568, 0, 0.1929], ["C", "2a", 0.1146, 0.8611, 0.1072], ["C", "2a", 0.1236, 0.2119, 0.2582], ["C", "2a", 0.202, 0.7302, 0.5166], ["C", "2a", 0.2403, 0.9327, 0.0884], ["C", "2a", 0.2483, 0.2818, 0.2414], ["C", "2a", 0.2518, 0.9254, 0.8611], ["C", "2a", 0.2646, 0.9073, 0.6266], ["C", "2a", 0.2747, 0.7609, 0.7511], ["C", "2a", 0.2973, 0.7891, 0.9888], ["C", "2a", 0.308, 0.1427, 0.1568], ["C", "2a", 0.407, 0.9924, 0.618], ["H", "2a", 0.0208, 0.8211, 0.5048], ["H", "2a", 0.0288, 0.4484, 0.7939], ["H", "2a", 0.0676, 0.7164, 0.0613], ["H", "2a", 0.0832, 0.3097, 0.315], ["H", "2a", 0.1547, 0.9669, 0.8481], ["H", "2a", 0.2076, 0.0698, 0.6259], ["H", "2a", 0.2113, 0.8175, 0.4374], ["H", "2a", 0.2517, 0.5593, 0.5235], ["H", "2a", 0.2585, 0.6051, 0.9807], ["H", "2a", 0.2948, 0.4264, 0.2878], ["H", "2a", 0.3006, 0.0964, 0.8625], ["H", "2a", 0.3949, 0.192, 0.1462], ["H", "2a", 0.4029, 0.0961, 0.5411], ["H", "2a", 0.4465, 0.1018, 0.6913], ["H", "2a", 0.4627, 0.8336, 0.6163], ["H", "2a", 0.4765, 0.9118, 0.0171], ["O", "2a", 0.0636, 0.6768, 0.5111], ["O", "2a", 0.2997, 0.5268, 0.7605], ["O", "2a", 0.4407, 0.7621, 0.0211]]}}, "values": {"formation_energy_eV_per_atom": -0.263, "energy_above_hull_meV_per_atom": 151, "cohesive_energy_eV_per_atom": 4.73, "band_gap_eV": 4.04, "gap_is_direct": false, "least_direct_gap_eV": 4.18, "density_g_per_cm3": 1.36, "volume_Å3_per_atom": 8.21, "magnetic_order": "none", "covalent_groups_of_non_metals_per_formula_unit": {"C12H16O3": 1}, "dimensions_of_bonding": 0, "is_polar": true, "nearest_neighbours_Å": {"H–O": 0.98, "C–H": 1.08, "C–O": 1.22, "C–C": 1.39}, "neighbours": {"C1, C2, C3, C6 and C11": "1 H at 1.08 to 1.09 Å and 2 C at 1.39 to 1.40 Å (C–C–C 120 to 121°)", "C4": "2 H at 1.09 and 1.10 Å (109° apart), 1 O at 1.43 Å and 1 C at 1.52 Å (O–C–C 112°)", "C5": "3 C (1 at 1.39, 1 at 1.40 and 1 at 1.51 Å)", "C7": "2 H at 1.10 Å (105° apart) and 2 C at 1.50 and 1.53 Å (C–C–C 114°)", "C8": "1 H at 1.10 Å and 3 C (2 at 1.52 and 1 at 1.53 Å)", "C9": "1 O at 1.22 Å and 2 C at 1.50 and 1.52 Å", "C10": "1 H at 1.09 Å, 1 O at 1.43 Å and 2 C at 1.51 and 1.53 Å", "C12": "3 H at 1.09 Å and 1 C at 1.53 Å", "H1 and H16": "1 O at 0.98 Å, facing 1 O at 1.77 to 1.83 Å (O–H···O 172 to 173°)", "H2, H3, H4, H5, H6, H7, H8, H9, H10, H11, H12, H13, H14 and H15": "1 C at 1.08 to 1.10 Å", "O1 and O3": "1 H at 0.98 Å and 1 C at 1.43 Å", "O2": "1 C at 1.22 Å"}, "lowest_mixture_of_other_formulas": [{"formula": "CH4", "space_group": "I-43m", "share_of_atoms": 0.403, "formation_energy_eV_per_atom": -0.258, "structure_is_from": "the Materials Project"}, {"formula": "C", "share_of_atoms": 0.306}, {"formula": "H2O", "space_group": "R-3", "share_of_atoms": 0.29, "formation_energy_eV_per_atom": -1.067, "structure_is_from": "the Materials Project"}], "energy_above_that_mixture_meV_per_atom": 151}, "measured": ["Measured at 193 K: a = 10.187 Å, b = 5.016 Å, c = 10.892 Å and β = 102.48° (Journal of Organic Chemistry, 2005; COD 4020760). The relaxed volume is 6.3% smaller. In the measured cell, the relaxed fractional coordinates put every atom but H within 0.11 Å of its measured place, and every H within 0.27 Å. A measured place of H is often rough, above all where it was found with X-rays, which hardly see H and put it too near the atom that it is bonded to."], "notes_on_the_results": {"notes": ["DFT reaches this structure both by itself and after a learned potential has taken the relaxation's first steps. No distortion of lower symmetry was looked for, except any that an order of spins or orbitals brings, so the crystal may be unstable against one.", "Its volume ends 6% smaller than in the measured structure from which it began. The calculation leaves out thermal and zero-point expansion.", "The strongest bonds, judged by their lengths, form separate C₁₂H₁₆O₃ groups, and the shortest contact between those is H–O at 1.77 Å. Between atoms other than H it is O–O at 2.75 Å.", "No moments survive from a start with parallel spins.", "The band gap is indirect, from the zone-boundary point k = (0, 0.5, 0) to the zone-boundary point k = (0, 0, 0.5). The least direct gap lies at a point near k = (0.04, 0.44, −0.23). Here k is in the reciprocal axes of the conventional cell."]}, "run_times": {"relaxation_and_ground_state": ["The learned potential PET-MAD, first guess at the structure, which DFT may not use (62 atoms): 60 s on 4 vCPUs (AMD EPYC).", "r²SCAN+rVV10 single point, 2 runs (62 atoms, spin-polarised): 23 s (24 k-points) and 24 s (18 k-points) on 16 vCPUs (Intel Xeon).", "r²SCAN+rVV10 relaxation, 3 runs (62 atoms): from 12 s (80 k-points, 2 steps) to 38 s (12 k-points, 11 steps) on 16 vCPUs, summing to 81 s.", "r²SCAN+rVV10 single point with band energies, 3 runs (62 atoms, 24 k-points): from 14 s (bands at 60 k-points) to 30 s (bands at 40 k-points) on 16 vCPUs, summing to 62 s.", "Together these used 55 vCPU-minutes."]}}